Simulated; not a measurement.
{"property": "formation energy and charge levels of a defect in a 2D semiconductor or insulator", "host": "monolayer WSi₂N₄ (MoSi₂N₄ type (α₁))", "formula": "WSi2N4", "defect": "vanadium (V) on a site of W", "symbol": "V_W", "series": ["Atoms on a site of W, in monolayer WSi₂N₄, with what is put in changing", "Monolayers with V on the site of a cation, with the host changing"], "method": "Plane-wave PAW DFT in our DFT code, on a free-standing monolayer that repeats only in its plane, with no symmetry and no vibrations. r²SCAN+rVV10 made 63 rough relaxations in a cell of 112 sites at one k-point, from different sites, remade bonds, random moves and net spins, and from the lowest neutral shapes among 120 relaxations in the learned potential PET-MAD and in another. r²SCAN+rVV10 relaxed the lowest few at each charge in the main cell of 252 sites at Γ, and HSE06, which has no dispersion here, relaxed the lowest few of those, and each charge's shape at the next. r²SCAN+rVV10 also tried HSE06's lowest. rev-vdW-DF2 relaxed only r²SCAN+rVV10's lowest, or failing that HSE06's. Each of these three functionals has its own lattice, which is held. Forces were brought under 0.025 eV/Å. The charges from −2 to +2 were tried. The screened hybrid is a single point on HSE06's structure. It is r²SCAN with a share of exact exchange that follows the sheet's calculated screening, from 11% at short range to 100% at long range. Spin–orbit coupling is only in the values that name it, which are single points with any moment along the normal. Each listed charge's lowest state in the main cell was tested by our DFT code's search for lower electronic states. A charged cell is corrected to a lone defect by our own form of the dielectric-slab correction (after Komsa and others, Phys. Rev. X 4, 031044), with r²SCAN+rVV10's static polarisabilities and the far atoms' potentials.", "lab_check_and_known_error": "This kind missed its lab check for levels, sites and ionisation energies, and passed it for the type of doping. The levels were measured by tunnelling in Mo and W dichalcogenides on substrates, while these sheets are free, and are themselves uncertain by 0.1 to 0.35 eV. With spin–orbit shifts added, HSE06's one-electron levels missed 21 measured depths by 0.30 eV on average (14% of the gap, against a mark of 10%), mostly by being shallower, and ordered 87% of clearly different pairs rightly. Its charge transition levels missed 12 by 0.29 eV (15%), the screened hybrid's by 0.27 (14%), and both ordered only 55% rightly. HSE06 had the measured type of doping in 24 of 26 cases, and the site, shape or spin in 10 of 14, some of them measured on thicker crystals, and two hosts' ionisation energies missed by 3% on average. Before doubtful measurements were set aside those were 25 of 29, 10 of 15 and, for three hosts, 6%. No formation energy was checked against a measurement. In r²SCAN+rVV10, and mostly in Mo and W dichalcogenides, a cell about twice as large moved formation energies and levels by 0.02 eV on average (under 1% of the mean energy or gap), though a shallow carrier's can move by 0.2. In that functional VASP repeated 49 formation energies to 0.02 eV on average (0.7% of their mean size), and 99 levels to under 0.01 eV (0.3% of the gap). In 59 cases from across this kind, a search with three times the starts found an HSE06 state that was over 0.1 eV lower (4% of a typical gap) at 10 of 195 charges, by up to 0.85 eV, though at none in a Mo or W dichalcogenide.", "definitions": "A defect counts as named while its guests stay near their sites and no other atom leaves its own by most of a bond. Other defects of the same atoms, such as swaps, weren't searched in full. Charge transition levels are thermodynamic, between the lowest shapes and spins found at each charge, and include the weakly screened energy of charging a sheet in vacuum. Of the band gaps, only the screened hybrid's and G₀W₀'s have that energy too, so a level just beyond another method's edge (a negative depth) can be inside a free sheet's gap. The screened hybrid's depths can be a few tenths of an eV too large, as its gap is mostly wider than G₀W₀'s and lacks spin–orbit coupling. A substrate or a dielectric would narrow the gap, and make donors and acceptors shallower. A carrier spreads over the cell if its mean weight on the outer half of the atoms is over 60% of that on all. A charge that is only such a carrier isn't counted, and a method that doesn't hold a charge has no value for its levels. A defect that is positive at mid-gap acts as a donor, and one that is negative as an acceptor, while a neutral one may still be a deep trap. There two charges are given where a level lies within 0.1 eV, and a neutral defect's spread carrier counts as given up. The screening length is 2π times the in-plane polarisability. One-electron levels are Kohn–Sham eigenvalues above that method's valence band, aligned by the far atoms with no charge correction. They're among the ten bands on either side of the last filled one, less those that spread over the cell. Without spin or spin–orbit coupling each holds two electrons. HSE06's solid reservoirs have r²SCAN+rVV10's cells, which are scaled to its own minimum unless they hold layers, chains or molecules. In a limit that is rich in one of the host's elements, the monolayer sets the other's, and no further compound is considered. A method in which the monolayer is unstable against its elements has no such limits. Heights count from the bent sheet, and nearest atoms are in Å from the defect's middle, with z along the normal. Moments are Hirshfeld's. A small v is a vacancy.", "notes": ["HSE06 suits metals poorly, so its formation energies that rest on metallic vanadium are less sure, though the levels don't rest on that. In HSE06, r²SCAN+rVV10 and rev-vdW-DF2 that metal has a cohesion of about 3.5, 4.9 and 5.6 eV an atom.", "At the charge +2, r²SCAN+rVV10 didn't hold a further hole at the defect.", "At the charge +1, HSE06 didn't hold a further hole at the defect.", "At the charge -2, r²SCAN+rVV10 didn't hold a further electron at the defect."], "host_values": {"lattice_constants_Å": {"HSE06": [2.889], "r²SCAN+rVV10": [2.892], "rev-vdW-DF2": [2.907]}, "bonds_in_HSE06_Å": {"Si–N": [1.73, 1.74], "W–N": [2.08]}, "band_gap_eV": {"HSE06": 2.64, "screened hybrid": 3.26, "r²SCAN+rVV10": 2.24, "rev-vdW-DF2": 2.08, "r²SCAN+rVV10 with spin–orbit coupling": 2.23, "G₀W₀ from r²SCAN, on HSE06's structure": 3.07}, "valence_band_from_the_vacuum_eV": {"HSE06": -5.48, "screened hybrid": -5.79, "r²SCAN+rVV10": -5.22, "rev-vdW-DF2": -5.35, "r²SCAN+rVV10 with spin–orbit coupling": -5.22}, "static_screening_length_in_r²SCAN+rVV10_Å": 46.8, "formation_energy_eV_per_formula_unit": {"HSE06": -7.08, "r²SCAN+rVV10": -7.95, "rev-vdW-DF2": -7.24}}, "formation_energy_when_neutral_eV": {"from non-magnetic bcc V and bcc W": {"HSE06": -0.16, "r²SCAN+rVV10": -0.19, "rev-vdW-DF2": -0.1}}, "charge_with_the_Fermi_level_at_mid_gap": {"HSE06": "-1", "screened hybrid": "-1", "r²SCAN+rVV10": "-1", "rev-vdW-DF2": "-1"}, "charges_stable_within_the_gap": {"HSE06": [0, -1], "screened hybrid": [0, -1]}, "charge_transition_levels": [{"transition": "(0/-1)", "from_the_vacuum_eV": {"HSE06": -4.78, "screened hybrid": -4.76, "r²SCAN+rVV10": -4.7, "rev-vdW-DF2": -4.86, "r²SCAN+rVV10 with spin–orbit coupling": -4.69}, "above_the_valence_band_eV": {"HSE06": 0.7, "screened hybrid": 1.03, "r²SCAN+rVV10": 0.52, "rev-vdW-DF2": 0.49, "r²SCAN+rVV10 with spin–orbit coupling": 0.52}, "below_the_conduction_band_eV": {"HSE06": 1.94, "screened hybrid": 2.23, "r²SCAN+rVV10": 1.72, "rev-vdW-DF2": 1.59, "r²SCAN+rVV10 with spin–orbit coupling": 1.7}}], "agreement_of_the_methods": "HSE06, r²SCAN+rVV10 and rev-vdW-DF2 agree on the sign of the formation energy from the elements, and span 0.09 eV, or 47% of the largest. HSE06, screened hybrid, r²SCAN+rVV10 and rev-vdW-DF2 agree on its charge at mid-gap. From the vacuum, the 4 functionals' (0/-1) levels span 0.16 eV, or 6% of HSE06's gap.", "states": [{"charge": 0, "method": "HSE06", "net_spin_μB": 1, "structure": "One V lies on a site of W, with 6 N at 2.06 Å and 6 W at 2.88 Å.", "largest_moments_μB": ["V 0.68"], "Bader_charges_e": ["V +1.70"], "one_electron_levels_in_the_gap_eV": {"HSE06": ["2.26: up, empty, 52% on W, 27% on N, 18% on V", "0.63: down, empty, 43% on W, 34% on N, 16% on V, 6% on Si"], "r²SCAN+rVV10 with spin–orbit coupling": ["0.22: empty", "2.05: empty"]}, "nearest_atoms": ["V 0.00 0.00 0.00", "N -1.44 -0.83 1.21", "N -1.44 -0.83 -1.21", "N 0.00 1.66 1.21", "N 0.00 1.66 -1.21", "N 1.44 -0.83 1.21", "N 1.44 -0.83 -1.21", "W -1.43 2.50 0.00", "W -2.88 -0.01 0.00", "W 1.45 -2.49 0.00", "W 2.88 -0.01 0.00", "W 1.43 2.50 0.00", "W -1.45 -2.49 0.00"]}, {"charge": -1, "method": "HSE06", "net_spin_μB": 0, "structure": "One V lies on a site of W, with 6 N at 2.05 Å and 6 W at 2.87 Å.", "Bader_charges_e": ["V +1.70"], "one_electron_levels_in_the_gap_eV": {"HSE06": [], "r²SCAN+rVV10 with spin–orbit coupling": ["0.18 (×2): filled"]}, "charge_correction_eV": 1.12, "nearest_atoms": ["V 0.00 0.00 0.00", "N 0.00 1.64 1.22", "N 0.00 1.64 -1.22", "N 1.42 -0.82 1.22", "N 1.42 -0.82 -1.22", "N -1.42 -0.82 1.22", "N -1.42 -0.82 -1.22", "W 2.87 0.00 0.00", "W -1.43 2.49 0.00", "W 1.44 -2.48 0.00", "W 1.43 2.49 0.00", "W -2.87 0.00 0.00", "W -1.44 -2.48 0.00"]}], "run_times": ["r²SCAN+rVV10 single point in our DFT code (112 atoms): 21 s on 4 vCPUs (AMD EPYC).", "r²SCAN+rVV10 rough relaxations of the search, up to eight in turn, in our DFT code, 15 runs (112 atoms): 84 to 5,550 s each on 4 vCPUs (AMD EPYC 9755).", "relaxations with a learned potential, and not DFT (112 atoms): 7 s on one shared H100.", "relaxations with the learned potential PET-MAD, and not DFT (112 atoms): 262 s on 16 vCPUs (AMD EPYC).", "r²SCAN+rVV10 single point in our DFT code, 4 runs (252 atoms): 49 to 183 s each on 16 vCPUs (AMD EPYC, AMD EPYC 9755).", "r²SCAN+rVV10 relaxation in our DFT code, 6 runs (252 atoms): 134 to 327 s each on 16 vCPUs (AMD EPYC 9755, Intel Xeon 6975P-C).", "HSE06 single point in our DFT code (252 atoms): 15 s on one H200.", "HSE06 relaxation in our DFT code, 3 runs (252 atoms): 15 to 26 s each on one H100.", "HSE06 search for a lower electronic state in our DFT code, 2 runs (252 atoms): 73 to 77 s each on one H100.", "r²SCAN+rVV10 search for a lower electronic state in our DFT code, 2 runs (252 atoms): 487 to 972 s each on 16 vCPUs (AMD EPYC 9755).", "screened hybrid single point in our DFT code (252 atoms): 31 s on one H200.", "screened hybrid single point with a search for a lower electronic state in our DFT code, 2 runs (252 atoms): 58 to 132 s each on one H100.", "rev-vdW-DF2 single point in our DFT code (252 atoms): 57 s on 16 vCPUs (AMD EPYC).", "rev-vdW-DF2 relaxation with a search for a lower electronic state in our DFT code, 2 runs (252 atoms): 120 to 434 s each on 16 vCPUs (AMD EPYC 9755, Intel Xeon 6975P-C).", "r²SCAN+rVV10 spin–orbit single point in our DFT code (252 atoms): 18 s on one H200.", "r²SCAN+rVV10 spin–orbit single point with a search for a lower electronic state in our DFT code, 2 runs (252 atoms): 27 to 39 s each on one H100."]}